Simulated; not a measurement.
{"formula": "ErTaO4", "space_group": "C2/c", "property": "phonon spectrum", "method": {"name": "harmonic phonons by finite displacements in r²SCAN", "program": "Our DFT code for the forces and phonopy 4.13 for the interpolation, with our own scripts for the force constants and sums", "known_error": "In our tests of r²SCAN on insulators without moments, the highest optical frequency at Γ, without any longitudinal shift, was typically 1.3% from the measured one (91 crystals) and the entropy at 298 K 1.2% (62), with nine in ten within about 6 and 4%, but one soft polar mode was 30% too low."}, "notes": ["The force constants are from frozen waves at 6 distinct wavevectors, on a superlattice that is at least 10 Å across.", "The LO–TO splitting is from Born charges and ε∞ found by perturbation theory in our DFT code with r²SCAN.", "The optical frequencies at Γ are without the shift of the longitudinal modes.", "The sums over the modes are given whether or not the crystal survives to each temperature, and leave out anharmonicity and thermal expansion.", "The sums also lack the part of the 4f electrons that are held in the core.", "An instability between the calculated wavevectors could be missed, as could a weak one to a uniform strain.", "The Debye temperature is that of a Debye spectrum with the same mean frequency, and can lie far from the usual one, which rests on the sound waves.", "The dispersion's lines are in the reciprocal axes of the conventional cell, and run from Γ up to the wave that doubles the primitive cell. A point with * is interpolated, which is least sure for the lowest branches, and can make a real mode imaginary. At ζ = 0 the longitudinal modes have their shift for that direction.", "Wavevectors q are in the reciprocal axes of the conventional cell. After ≡ comes the shortest equivalent one.", "Our tests of these vibrations against measurement had no crystal with a partly filled 4f shell in the core.", "The values leave out spin–orbit coupling.", "The remaining notes are on the crystal's structure and ground state.", "Er is calculated as trivalent, with its 4f electrons held in the core, so their moment and levels are left out. Its PAW file is pslibrary's, regenerated with an added f projector that was set by agreement with VASP.", "The gap in r²SCAN is usually too narrow, but the 4f levels that are left out, above all Pr's and Tb's, can really lie inside a wide gap, and make the real one narrower still.", "The ground state's values with spin–orbit coupling are our DFT code's without it, plus the changes that VASP finds in r²SCAN, since our DFT code can't add it with our PAW files that hold 4f electrons in the core."], "values": {"has_imaginary_modes": false, "highest_frequency_cm-1": 843, "optical_frequencies_at_gamma_cm-1": [107, 109, 127, 133, 160, 170, 171, 174, 178, 187, 194, 240, 256, 295, 328, 338, 346, 347, 383, 400, 429, 443, 456, 491, 550, 556, 646, 664, 673, 676, 714, 804, 825], "highest_longitudinal_frequency_at_gamma_cm-1": 835, "frequencies_at_zone_boundary_cm-1": {"q = (1, 0, 0) ≡ (0, 1, 0)": [64, 65, 90, 94, 98, 130, 135, 135, 150, 152, 156, 176, 194, 202, 254, 274, 285, 299, 317, 349, 417, 425, 434, 442, 443, 458, 504, 530, 554, 669, 675, 705, 712, 719, 829, 832], "q = (1/2, 1/2, 1/2)": [70, 92, 95, 113, 123, 128, 142, 150, 160, 162, 175, 177, 228, 250, 256, 286, 320, 326, 334, 355, 372, 383, 398, 446, 461, 476, 490, 504, 609, 616, 664, 668, 691, 799, 806, 843], "q = (1/2, 1/2, 0)": [75, 88, 103, 104, 115, 137, 139, 148, 158, 170, 172, 188, 209, 225, 232, 277, 294, 318, 332, 355, 385, 388, 428, 428, 456, 468, 487, 506, 617, 647, 650, 655, 729, 767, 820, 823], "q = (1, 0, 1/2)": [87, 87, 102, 102, 118, 118, 126, 126, 177, 177, 199, 199, 236, 236, 259, 259, 342, 342, 365, 365, 369, 369, 425, 425, 471, 471, 492, 492, 612, 612, 655, 655, 737, 737, 825, 825], "q = (0, 0, 1/2)": [88, 88, 100, 100, 116, 116, 126, 126, 178, 178, 199, 199, 246, 246, 305, 305, 330, 330, 343, 343, 373, 373, 402, 402, 465, 465, 493, 493, 612, 612, 661, 661, 741, 741, 818, 818]}, "dispersion_cm-1": {"(ζ, 0, 0)": {"ζ = 0": [0, 0, 0, 107, 109, 127, 133, 160, 170, 172, 178, 187, 194, 227, 240, 256, 295, 328, 338, 346, 383, 385, 408, 429, 443, 456, 491, 556, 614, 646, 673, 676, 714, 771, 804, 825], "ζ = 1/2*": [72, 74, 107, 109, 125, 136, 137, 143, 158, 163, 178, 189, 209, 227, 233, 259, 296, 314, 338, 367, 368, 426, 427, 429, 431, 472, 483, 505, 618, 643, 653, 657, 741, 755, 820, 823], "ζ = 1": [64, 65, 90, 94, 98, 130, 135, 135, 150, 152, 156, 176, 194, 202, 254, 274, 285, 299, 317, 349, 417, 425, 434, 442, 443, 458, 504, 530, 554, 669, 675, 705, 712, 719, 829, 832]}, "(0, ζ, 0)": {"ζ = 0": [0, 0, 0, 107, 109, 127, 135, 159, 170, 171, 174, 178, 187, 194, 240, 286, 328, 337, 338, 346, 347, 383, 400, 429, 456, 491, 507, 550, 564, 664, 673, 676, 714, 737, 825, 835], "ζ = 1/2*": [38, 42, 72, 103, 110, 113, 132, 146, 159, 166, 172, 175, 191, 201, 244, 285, 306, 316, 318, 342, 384, 405, 421, 429, 456, 478, 506, 547, 552, 666, 674, 688, 714, 731, 826, 834], "ζ = 1": [64, 65, 90, 94, 98, 130, 135, 135, 150, 152, 156, 176, 194, 202, 254, 274, 285, 299, 317, 349, 417, 425, 434, 442, 443, 458, 504, 530, 554, 669, 675, 705, 712, 719, 829, 832]}, "(0, 0, ζ)": {"ζ = 0": [0, 0, 0, 107, 109, 127, 133, 160, 170, 172, 178, 184, 194, 240, 247, 256, 295, 328, 338, 346, 350, 383, 418, 429, 443, 456, 491, 556, 646, 655, 673, 676, 714, 764, 804, 825], "ζ = 1/4*": [57, 59, 102, 106, 123, 127, 137, 139, 155, 171, 191, 200, 226, 245, 249, 284, 314, 324, 335, 344, 366, 373, 412, 429, 444, 467, 484, 522, 630, 650, 660, 667, 719, 760, 817, 821], "ζ = 1/2": [88, 88, 100, 100, 116, 116, 126, 126, 178, 178, 199, 199, 246, 246, 305, 305, 330, 330, 343, 343, 373, 373, 402, 402, 465, 465, 493, 493, 612, 612, 661, 661, 741, 741, 818, 818]}}, "density_of_states": {"bin_width_cm-1": 50, "percent_of_modes": [1, 6, 15, 12, 6, 6, 9, 6, 7, 8, 2, 2, 4, 6, 3, 2, 6]}, "mean_frequency_cm-1": 364, "mean_frequency_by_element_cm-1": {"Er": 138, "Ta": 186, "O": 465}, "debye_temperature_of_the_mean_frequency_K": 699, "widest_gap_cm-1": 0, "zero_point_energy_meV_per_atom": 67.7, "vibrational_free_energy_meV_per_atom": {"50 K": 68, "100 K": 66, "200 K": 56, "298 K": 39, "600 K": -49, "1000 K": -221}, "vibrational_entropy_J_per_K_mol_atoms": {"50 K": 1.4, "100 K": 5.3, "200 K": 13.3, "298 K": 20.1, "600 K": 35.0, "1000 K": 47.1}, "isochoric_heat_capacity_J_per_K_mol_atoms": {"50 K": 3.3, "100 K": 8.3, "200 K": 15.1, "298 K": 18.8, "600 K": 23.0, "1000 K": 24.2}, "isochoric_specific_heat_at_298_K_J_per_g_K": 0.274, "mean_on_site_force_constant_N_per_m": {"Er": 226, "Ta": 623, "O": 240}, "rms_displacement_along_one_axis_at_298_K_Å": {"Er": 0.061, "Ta": 0.056, "O": 0.076}, "rms_displacement_along_one_axis_at_0_K_Å": {"Er": 0.029, "Ta": 0.027, "O": 0.054}, "rms_displacement_by_axis_at_298_K_Å": {"Er": {"a": 0.061, "b": 0.062, "c": 0.063}, "Ta": {"a": 0.056, "b": 0.061, "c": 0.052}, "O": {"a": 0.076, "b": 0.074, "c": 0.077}}}, "structure": {"cell": {"a": 6.944, "b": 10.861, "c": 5.038, "beta": 130.93}, "sites": [["Er", "4e", 0, 0.1311, 0.25], ["Ta", "4e", 0, 0.603, 0.25], ["O", "8f", 0.1598, 0.289, 0.6605], ["O", "8f", 0.2452, 0.4687, 0.2148]], "relaxed_in": "r²SCAN", "starting_structure": "a calculated one from the Materials Project"}, "ground_state": {"method": "r²SCAN", "program": "our DFT code", "energy_above_hull_meV_per_atom": 0, "magnetic_order_without_4f_moments": "none"}, "notes_on_the_results": {"notes": ["The zone's boundary is listed only where a wave doubles the cell. The softest mode there has 50% of its kinetic energy on Er and 43% on Ta, and moves the atoms mostly along a. Er moves furthest.", "The spectrum has no gap wider than 6 cm⁻¹."]}, "run_times": {"this_property": ["Our DFT code, r²SCAN single point, 21 runs (12 atoms, 96 k-points): 15 to 24 s each on 4 vCPUs (AMD EPYC), summing to 7.0 min.", "Our DFT code, r²SCAN single point, 64 runs (24 atoms, 48 k-points): 12 to 22 s each on 16 vCPUs, summing to 16 min.", "Our DFT code, r²SCAN DFPT permittivity and Born charges with their ground state (12 atoms, 75 k-points, 144-point k-mesh for the field's response in a reduced basis, 672-point k-mesh for the sum of the electric susceptibility): 1.8 min on 16 vCPUs (AMD EPYC).", "phonopy, phonon spectrum and thermal properties from given force constants (12 atoms): 7 s on 4 vCPUs (AMD EPYC).", "phonopy, phonon density of states from given force constants (12 atoms): 3 s on 4 vCPUs (AMD EPYC).", "phonopy, phonon dispersion from given force constants (12 atoms): 2 s on 4 vCPUs (AMD EPYC).", "Together these used 5.1 vCPU-hours."]}}